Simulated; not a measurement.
{"formula": "Pb2NiWO6", "space_group": "Fm-3m", "property": "electric field gradients and quadrupole couplings", "method": {"name": "r²SCAN+U (U = 2.4 eV on Ni and 3 eV on W)", "program": "our DFT code", "known_error": "In our tests on 74 crystals, none a known magnet or with a U, 83 quadrupole couplings lay typically 10% from the measured ones, but small ones can be far off, and in four salts with nearly degenerate d orbitals Fe's Mössbauer splittings were mostly 1.6 to 3 times too large."}, "notes": ["The gradients are for atoms at rest. Vzz is the tensor's principal value of largest size. A coupling is the size of eQVzz/h, for the isotope's tabulated quadrupole moment Q (Stone, IAEA, INDC(NDS)-0833, 2021).", "Spin–orbit coupling is left out, which can move the gradients at and beside Pb and W. In our tests it moved some heavy elements' by next to nothing, and Bi's in Bi₂Se₃ by over half.", "The gradient at Ni is less sure than the known error says. In our repeats of gradients over 0.3 × 10²¹ V/m² that passed our other checks, our DFT code's and VASP's sizes differed by over a quarter at 17 of 48 sites of Ni and 12 of 44 of Ir, against 4% of all others.", "We haven't compared a gradient at W with measurement, so the known error doesn't cover it.", "The gradients are those of the magnetic state, whose order, uneven filling of the orbitals or slight distortion can give a site a gradient or an asymmetry that the structure's symmetry forbids. Where it makes a site's atoms differ, the largest is given. An NQR line leaves out the hyperfine field of that order, which would split it.", "The remaining notes are on the crystal's structure and ground state.", "In our tests on oxides of divalent Mn or Ni, the gap in r²SCAN with a U was mostly too narrow, by up to 1.8 eV.", "With spin–orbit coupling a gap in r²SCAN+U is usually too narrow, so it needn't be nearer the real one than the gap without.", "r²SCAN+U can choose the wrong magnetic order, or give one to a crystal that really has none."], "values": {"sites": {"Pb": {"Vzz_1e21_V_per_m2": 0.0}, "Ni": {"Vzz_1e21_V_per_m2": 0.006, "asymmetry": 0.0, "isotope": "61Ni", "quadrupole_coupling_size_MHz": 0.025, "highest_NQR_line_MHz": 0.013}, "W": {"Vzz_1e21_V_per_m2": -0.105, "asymmetry": 0.0}, "O": {"Vzz_1e21_V_per_m2": 1.86, "asymmetry": 0.0, "Vzz_axis": "along ⟨100⟩ (along its bonds to Ni and W)", "isotope": "17O", "quadrupole_coupling_size_MHz": 1.15, "highest_NQR_line_MHz": 0.346}}}, "structure": {"cell": {"a": 7.954}, "sites": [["Pb", "8c", 0.25, 0.25, 0.25], ["Ni", "4a", 0, 0, 0], ["W", "4b", 0.5, 0.5, 0.5], ["O", "24e", 0.2587, 0, 0]], "relaxed_in": "r²SCAN+U (U = 2.4 eV on Ni and 3 eV on W)", "starting_structure": "a calculated one from the Materials Cloud three-dimensional crystals database, as copied in the data set Massive Atomic Diversity"}, "ground_state": {"method": "r²SCAN+U", "program": "our DFT code", "energy_above_hull_meV_per_atom": 39, "magnetic_order": "antiferromagnetic"}, "notes_on_the_results": {"notes": ["Among the atoms of O, Vzz lies along 3 different directions.", "By Löwdin's projections, O's p orbital along the axis of Vzz holds 1.66 electrons, and the two across it 1.68 each on average. These counts move charge from anions to cations, so they compare only between sites with like neighbours, and to about 0.03 electron. In our tests an imbalance of under 0.2 electron followed the gradient poorly."]}, "run_times": {"this_property": ["Our DFT code, r²SCAN+U single point with electric field gradients (20 atoms, 256 k-points, spin-polarised): 23 s on 16 vCPUs (AMD EPYC).", "Our DFT code, r²SCAN+U single point (20 atoms, 256 k-points, spin-polarised): 21 s on 16 vCPUs (AMD EPYC).", "Together these used 12 vCPU-minutes."]}}